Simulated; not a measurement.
{"formula": "YMg5Ag2", "space_group": "Immm", "property": "plasma frequency and Fermi velocity", "method": {"name": "r²SCAN", "program": "The DFT code and BoltzTraP2 26.3.1", "known_error": "In our tests on 28 metals, its plasma frequencies missed the measured ones by 13% in the median and were mostly too high, most of all in the magnets Fe and FeSn, at 1.7 and 2.6 times the measured."}, "notes": ["BoltzTraP2 interpolated the bands from 3872 irreducible k-points. The sums over the Fermi surface are at 300 K, without spin–orbit coupling. The plasma frequency is Drude's, unscreened. All electrons are taken to have one mean free path λ, which isn't calculated. Correlations that make electrons heavier are left out."], "values": {"plasma_frequency_eV": 5.31, "rms_fermi_velocity_1e5_m_per_s": 7.16, "resistivity_times_mean_free_path_1e-16_ohm_m2": 13.2, "lowest_plasma_frequency_eV": 5.11, "highest_plasma_frequency_eV": 5.66, "resistivity_times_mean_free_path_along_best_axis_1e-16_ohm_m2": 11.9, "resistivity_times_mean_free_path_along_worst_axis_1e-16_ohm_m2": 14.0}, "structure": {"cell": {"a": 3.625, "b": 8.765, "c": 11.082}, "sites": [["Y", "2a", 0, 0, 0], ["Mg", "2d", 0.5, 0, 0.5], ["Mg", "8l", 0, 0.2046, 0.356], ["Ag", "4j", 0.5, 0, 0.2349]], "relaxed_in": "r²SCAN", "starting_structure": "a calculated one from the Alexandria database"}, "ground_state": {"method": "r²SCAN", "program": "dft", "energy_above_hull_meV_per_atom": 25, "magnetic_order": "none"}, "notes_on_the_results": {"notes": ["The plasma frequency is 5.66 eV along a, 5.15 along b and 5.11 along c, with a root mean square of 5.31. On their own k-mesh, these sums have 0.46 states per eV and atom at the Fermi level.", "The resistivity times λ is 11.9 × 10⁻¹⁶ Ω m² along a, 13.8 along b and 14.0 along c, with a harmonic mean of 13.2."]}, "run_times": {"this_property": ["r²SCAN single point with band energies (8 atoms, 288 k-points, bands at 78 k-points): 27 s on 4 vCPUs (AMD EPYC).", "r²SCAN single point with band energies, 10 runs (8 atoms, 288 k-points): from 10 s (bands at 320 k-points) to 33 s (bands at 1,291 k-points) on 16 vCPUs (AMD EPYC), summing to 3.2 min.", "BoltzTraP2, band interpolation and Boltzmann transport, 4 runs (8 atoms, 6 bands): from 8 s (78 irreducible k-points) to 16 s (1,364 irreducible k-points) on 4 vCPUs (Intel Xeon), summing to 42 s.", "BoltzTraP2, band interpolation and Boltzmann transport (8 atoms, 6 bands, 3,872 irreducible k-points): 51 s on 32 vCPUs (Intel Xeon).", "Together these used 83 vCPU-minutes."]}}